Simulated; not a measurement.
{"formula": "Ce3BeCrS7", "space_group": "P6_3", "property": "band gap and magnetic moments under pressure", "method": {"name": "r²SCAN, from cells of slightly less and more volume with the shape and atoms relaxed, at 0 K", "program": "dft", "known_error": "In our tests of r²SCAN on nine mostly stiff crystals without moments, the gap's dE/d ln V was on average 1.0 eV from the measured one and its dE/dP 7 meV per GPa, though a soft crystal's error per GPa can be many times that, and those tests say nothing of a magnet's slopes."}, "notes": ["The remaining notes are on the crystal's structure and ground state.", "r²SCAN leaves the 4f electron of trivalent Ce at the Fermi level, which can make an insulator a metal. A partly filled 4f shell has several states in r²SCAN, and a calculation can end in one that is up to 0.1 eV per atom above the lowest.", "Beside the open 4f shell of trivalent Ce, Eu or Yb, the gap in r²SCAN usually opens at the 4f levels, and was 4 to 8 times too narrow in our tests on five oxides.", "r²SCAN can choose the wrong magnetic order, or give one to a crystal that really has none."], "caution": "Some of these results are doubtful; see the notes after them.", "values": {"gap_slope_with_pressure_meV_per_GPa": -67.4, "gap_slope_with_log_volume_eV": 3.59, "least_direct_gap_slope_with_log_volume_eV": 3.46, "log_moment_slope_with_log_volume": 0.31, "hydrostatic_bulk_modulus_GPa": 53.3}, "structure": {"cell": {"a": 10.032, "c": 5.989}, "sites": [["Ce", "6c", 0.1442, 0.3905, 0], ["Be", "2b", "1/3", "2/3", 0.4126], ["Cr", "2a", 0, 0, 0.309], ["S", "2b", "1/3", "2/3", 0.7639], ["S", "6c", 0.0829, 0.2185, 0.5622], ["S", "6c", 0.1093, 0.5889, 0.2836]], "relaxed_in": "r²SCAN", "starting_structure": "a calculated one from the Materials Project"}, "ground_state": {"method": "r²SCAN", "program": "dft", "energy_above_hull_meV_per_atom": 23, "band_gap_eV": 0.28, "magnetic_order": "ferrimagnetic", "kind_of_order_is_decided_in_this_method": false}, "notes_on_the_results": {"notes": ["With 1% less and more volume (steps of 0.01 in ln V), and the shape and atoms relaxed, in the same magnetic order, the pressure changes by +0.54 and −0.52 GPa, which is a bulk modulus of 53.3 GPa. Each 1% of volume changes a by 0.32% and c by 0.37%.", "The r²SCAN gap changes by −34 meV when squeezed and by +37 meV when stretched, so dE/d ln V is 3.59 eV and dE/dP is −67.4 meV per GPa.", "The least direct gap changes by −33 meV when squeezed and by +36 meV when stretched, so its dE/d ln V is 3.46 eV and its dE/dP is −64.9 meV per GPa.", "The integral of the spin density's size, which is 0.55 μB per atom, changes by −0.32% when squeezed and by +0.30% when stretched, so d ln m/d ln V is 0.31. The net moment doesn't change.", "Its elastic constants didn't settle whether the structure is mechanically stable, and these results are for it with its symmetry kept.", "The remaining notes are on the crystal's structure and ground state.", "The magnetic order is undecided, since the lowest states are too close to rank with confidence.", "In its magnetic order, a distortion shifts atoms by up to 0.01 Å, which is averaged out in the structure that is given."]}, "run_times": {"this_property": ["r²SCAN relaxation in a fixed cell, with its SCF unconverged, 5 runs (24 atoms, 112 k-points, spin-polarised): 4.7 to 5.7 min each on 16 vCPUs (AMD EPYC), summing to 26 min.", "r²SCAN relaxation in a fixed cell, 5 runs (24 atoms, 112 k-points, spin-polarised): from 9.8 min (1 step) to 29 min (11 steps) on 32 vCPUs (AMD EPYC), summing to 88 min.", "r²SCAN single point with band energies, 3 runs (24 atoms, 112 k-points, bands at 73 k-points, spin-polarised): 11 to 13 min each on 16 vCPUs (AMD EPYC), summing to 37 min.", "Together these used 63 vCPU-hours."]}}